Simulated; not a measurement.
{"formula": "Zr2CoRu", "space_group": "P4/mmm", "property": "plasma frequency and Fermi velocity", "method": {"name": "r²SCAN", "program": "The DFT code and BoltzTraP2 26.3.1", "known_error": "In our tests on 28 metals, its plasma frequencies missed the measured ones by 13% in the median and were mostly too high, most of all in the magnets Fe and FeSn, at 1.7 and 2.6 times the measured."}, "notes": ["BoltzTraP2 interpolated the bands from 4575 irreducible k-points. The sums over the Fermi surface are at 300 K, without spin–orbit coupling. The plasma frequency is Drude's, unscreened. All electrons are taken to have one mean free path λ, which isn't calculated. Correlations that make electrons heavier are left out.", "These are the figures of the magnetic order that is given, and can change much with that order.", "The remaining notes are on the crystal's structure and ground state.", "r²SCAN puts the magnetic metals Cr, Fe and Co too low in energy beside many of their compounds, so one that has been made can seem unstable, most of all where that element is among its competing phases.", "r²SCAN can give a metal moments that are too large, or that the real one lacks, and can choose the wrong order."], "values": {"plasma_frequency_eV": 4.31, "rms_fermi_velocity_1e5_m_per_s": 4.99, "resistivity_times_mean_free_path_1e-16_ohm_m2": 14.1, "lowest_plasma_frequency_eV": 4.21, "highest_plasma_frequency_eV": 4.36, "resistivity_times_mean_free_path_along_best_axis_1e-16_ohm_m2": 13.8, "resistivity_times_mean_free_path_along_worst_axis_1e-16_ohm_m2": 14.7, "spin_polarisation_of_current_percent": 38}, "structure": {"cell": {"a": 3.235, "c": 6.475}, "sites": [["Zr", "2g", 0, 0, 0.2465], ["Co", "1c", 0.5, 0.5, 0], ["Ru", "1d", 0.5, 0.5, 0.5]], "relaxed_in": "r²SCAN", "starting_structure": "a calculated one from the Alexandria database"}, "ground_state": {"method": "r²SCAN", "program": "dft", "energy_above_hull_meV_per_atom": 11, "magnetic_order": "ferromagnetic"}, "notes_on_the_results": {"notes": ["The plasma frequency is 4.36 eV in the ab plane and 4.21 along c, with a root mean square of 4.31.", "The resistivity times λ is 13.8 × 10⁻¹⁶ Ω m² in the ab plane and 14.7 along c, with a harmonic mean of 14.1.", "The mean plasma frequency is 3.58 eV for the majority spin and 2.40 eV for the minority spin, which add in squares. In these sums the two spins have 0.38 and 0.10 states per eV and atom, with root-mean-square velocities of 4.65 and 6.11 × 10⁵ m/s. With one relaxation time, the current's spin polarisation is 38%, in favour of the majority spin."]}, "run_times": {"this_property": ["r²SCAN single point with band energies, 13 runs (4 atoms, 3,456 k-points, spin-polarised): from 12 s to 23 s (both of those: bands at 1,144 k-points) on 16 vCPUs (AMD EPYC), summing to 3.7 min.", "BoltzTraP2, band interpolation and Boltzmann transport, 4 runs (4 atoms, 6 bands): from 7 s (108 irreducible k-points) to 25 s (1,695 irreducible k-points) on 4 vCPUs (Intel Xeon), summing to 52 s.", "BoltzTraP2, band interpolation and Boltzmann transport (4 atoms, 6 bands, 4,575 irreducible k-points): 1.7 min on 32 vCPUs (Intel Xeon).", "Together these used 2.0 vCPU-hours."]}}